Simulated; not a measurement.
{"formula": "La3Co2ScO9", "space_group": "P-3m1", "property": "Bader charges", "method": {"name": "r²SCAN+U (U = 2.3 eV on Co), with Bader's analysis of the density", "program": "our DFT code", "known_error": "In our tests on over 100 crystals, our DFT code's and VASP's mean charges of an element differed by 0.01 e in the median, and by about 0.3 e at most, in perchlorates, where our DFT code's match a calculation with all the electrons."}, "notes": ["A Bader charge is not an oxidation state: in a salt it's usually smaller, and in an alloy it also counts how the atoms share the space.", "Our own script averages the atoms' charges, and gives any maximum of the density on a bond between two like atoms of a non-metal or metalloid to those atoms.", "The remaining notes are on the crystal's structure and ground state.", "In a compound of low-spin Fe, Co or Ni without moments, the gap in r²SCAN+U can be too wide as well as too narrow."], "structure": {"cell": {"a": 5.455, "c": 6.738}, "sites": [["La", "1a", 0, 0, 0], ["La", "2d", "1/3", "2/3", 0.313], ["Co", "2d", "1/3", "2/3", 0.8347], ["Sc", "1b", 0, 0, 0.5], ["O", "3e", 0.5, 0, 0], ["O", "6i", 0.1724, 0.8276, 0.6775]], "relaxed_in": "r²SCAN+U (U = 2.3 eV on Co)", "starting_structure": "a calculated one from the Alexandria database"}, "values": {"mean_charges_e": {"La": 2.15, "Co": 1.53, "Sc": 2.03, "O": -1.28}, "mean_basin_volumes_Å3": {"La": 17.5, "Co": 6.7, "Sc": 7.4, "O": 11.1}}, "ground_state": {"method": "r²SCAN+U", "program": "our DFT code", "energy_above_hull_meV_per_atom": 35, "magnetic_order": "none"}, "run_times": {"this_property": ["Our DFT code, r²SCAN+U single point with Bader charges (15 atoms, 288 k-points): 28 s on 4 vCPUs (AMD EPYC)."]}}